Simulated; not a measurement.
{"formula": "YPd3", "space_group": "Pm-3m", "property": "relaxed structure and ground state", "method": {"name": "SCAN", "program": "VASP 6.6.1", "in_general": "The crystal is relaxed with density functional theory in VASP, a plane-wave PAW code, using SCAN, a meta-GGA functional, with spin. DFT starts from a learned potential's guess (PET-MAD or PET-OMat) where that lies near the starting structure, and from the starting structure too where the guess goes far. A few collinear magnetic orders are tried wherever a moment survives, and the relaxation keeps the starting symmetry unless such an order lowers it. All this is at 0 K, for perfectly ordered crystals, without zero-point energy, spin–orbit coupling, a Hubbard U or long-range dispersion forces. VASP gives the energies, forces and stresses, and our own optimiser moves the atoms and the cell, with the stress corrected for the finite cutoff."}, "values": {"volume_Å3_per_atom": 16.98, "density_g_per_cm3": 9.98, "formation_energy_eV_per_atom": -0.896, "band_gap_eV": 0.0, "magnetic_order": "none"}, "structure": {"cell": {"a": 4.08}, "sites": [["Y", "1a", 0, 0, 0], ["Pd", "3c", 0, 0.5, 0.5]], "relaxed_in": "SCAN", "starting_structure": "a measured one from the Crystallography Open Database", "before_relaxation": {"space_group": "Pm-3m", "cell": {"a": 4.068}, "sites": [["Y", "1a", 0, 0, 0], ["Pd", "3c", 0, 0.5, 0.5]]}}, "measured": ["Measured at an unlisted temperature: a = 4.068 Å (Loebich and Raub, Journal of the Less-Common Metals 30, 47, 1973; COD 1522384). The relaxed volume is 0.9% larger."], "notes_on_the_results": {"notes": ["Relaxed YPd₃: space group Pm-3m, 4 atoms in the primitive cell, 16.98 Å³ per atom, 9.98 g/cm³", "Neighbours: Y has 12 Pd at 2.89 Å [cuboctahedron]. Pd has 4 Y at 2.89 Å and 8 Pd at 2.89 Å [cuboctahedron].", "Formation energy: −0.896 eV per atom, from hcp Y (space group P6_3/mmc, ferromagnetic in SCAN, unlike the real metal) and fcc Pd (space group Fm-3m, ferromagnetic in SCAN, unlike the real metal).", "Magnetism: no moments. No lower state came from starting with parallel spins.", "Band gap (SCAN): none, so it is a metal. The density of states at the Fermi level, averaged over about 0.1 eV, is 0.39 per eV per atom."]}, "run_times": {"this_calculation": ["VASP, SCAN single point, 3 runs (4 atoms, light settings): from 49 s (500 k-points) to 74 s (5×5×5 k-mesh, spin-polarised) on 4 vCPUs (AMD EPYC), summing to 3.2 min.", "The learned potential PET-OMat, finite-difference Hessian to precondition DFT's relaxation, 2 runs (4 atoms): 10 s each on 4 vCPUs (AMD EPYC).", "VASP, SCAN relaxation (4 atoms, 250 k-points, 3 steps): 3.1 min on 4 vCPUs (AMD EPYC).", "VASP, SCAN relaxation (4 atoms, 1,458 k-points, 3 steps): 2.5 min on 16 vCPUs (AMD EPYC).", "VASP, SCAN single point with band energies (4 atoms, 686 k-points, bands at 78 k-points): 3.0 min on 4 vCPUs (AMD EPYC).", "Together these used 77 vCPU-minutes."]}}